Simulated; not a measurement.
{"material": "perovskite BaTiO₃ with 4 K for Ba and 4 Nb for Ti in 8 formula units, with its cations in a quasi-random order, stress-free", "wanted": "its permittivity, soft modes and gap, as a capacitor's dielectric", "series": ["perovskite ATiO₃ with 4 K for A and 4 Nb for Ti in 8 formula units, with its cations in a quasi-random order, stress-free: A changes", "perovskite BaTiO₃ with 4 K for Ba and 4 M for Ti in 8 formula units, with its cations in a quasi-random order, stress-free: M changes", "perovskite BaTiO₃ with 4 K for Ba in 8 formula units, made neutral, with its cations in a quasi-random order, stress-free: what makes it neutral changes", "perovskite BaTiO₃ with n times 1 K for Ba and 1 Nb for Ti, with its cations in a quasi-random order, stress-free: the share changes", "perovskite BaTiO₃ with 4 M for Ba and 4 Nb for Ti in 8 formula units, with its cations in a quasi-random order, stress-free: M changes"], "method": "Plane-wave PAW DFT in VASP 6.6.1 (a patched build, r10), at 0 K and without spin, in a neutral periodic cell, Ba₄K₄Ti₄Nb₄O₂₄. It has a cutoff of 600 eV, mostly the GW potentials, a correction for Pulay stress, and 8 k-points, moved a quarter of a step off Γ. Its cations' order is the one in that cell whose pair correlations are nearest to a random alloy's. The learned potential PET-MAD searched for distortions from 34 shaken starts, and PBEsol relaxed its lowest 3 minima and went on from the lowest. As the cell repeats, its added K and Nb atoms form an endless network of sites under 4 Å apart. Each functional relaxed the atoms and the lattice itself, and went on downhill wherever a vibration at Γ was unstable, alone or with a strain, whose stiffness was taken from the learned potential. So only distortions with this cell's period were tried. PBEsol then relaxed the cell again from forms in which some or all of its oppositely polarised chains of octahedra were made parallel. None ended in another form of this phase that was clearly lower. Force constants are by central differences: along all 117 directions in PBEsol, and along the soft and polar ones (17 in r²SCAN+rVV10 and 24 in the LDA) in the others, with PBEsol's between the rest. Optical permittivities and Born charges are by perturbation theory, which VASP doesn't have for meta-GGAs. So each permittivity that is labelled r²SCAN+rVV10 has that functional's structure and forces, but PBEsol's optical part and Born charges on that structure. For fields of 1 MV/cm, the atoms are relaxed at fixed strain under the field's forces on their zero-field Born charges, with the symmetry that the field leaves. Gaps are on a finer mesh through Γ. A hybrid's is for the r²SCAN+rVV10 structure, as PBEsol's gap there plus the hybrid's change from it on a coarse mesh. The dielectric-dependent hybrid is PBE0 with its share of exact exchange set to 1 over PBEsol's mean optical permittivity there.", "definitions": "Permittivities are relative and at fixed strain, for one domain with classical ions at 0 K, and have no part from moving walls, hopping defects or carriers. a, b and c are the conventional axes of the ideal perovskite structure, as this cell deforms them. Where it shears them, values along a, b and c are along the three perpendicular directions that lie nearest to them. A mean is a third of the trace. A numerical range is for every force constant being 0.1 eV/Å² stiffer or softer, and a permittivity is given as over a value where a direction that carries a dipole is too flat to resolve. The permittivity between two fields is the change in electric displacement over the change in field, each applied to the relaxed cell. An axis's soft mode is the lowest transverse vibration that gives at least a tenth of the ions' permittivity along it, or else the one that gives most. Where several give about a tenth, a slight change in the forces can change which that is. A negative frequency is an imaginary one. A polar distortion is one that allows a polarisation which the ions on their ideal sites wouldn't, and may be only a dopant's off-centring. Shifts are from the nearest ideal sites, less the anions' mean shift. Their polarisation has no part from the electrons, and includes that of the atoms that move around a dopant or vacancy, which isn't ferroelectricity. Space groups hold within 0.012 Å, and coordinations are Hoppe's effective ones. A cell's framework is the bonds of the cations on Ti's sites, up to 1.3 times each one's mean length. The cell counts as its phase while it keeps most of the ideal framework's bonds, gains few others, and keeps roughly its shape, so it may be tilted, distorted, or rebuilt around a dopant.", "known_errors": ["Against measurements, where the first method is judged by marks that were set beforehand. In these checks alone, a cell with any polar distortion counts as having a 1/ε of 0, since none of the measured crystals is ferroelectric.", "1/ε of titanates and KTaO₃ at room temperature, in r²SCAN+rVV10, PBEsol and the LDA: 5 values are off by a mean 46%, 61% and 32%, or with signs −43%, −61% and −12% (mark 20%). That misses. Scored again afterwards, with each polar cell's own permittivity: 5 values are off by a mean 36%, 42% and 32%, or with signs −33%, −41% and −12%.", "1/ε of rutile, titanates and BaZrO₃ under 50 K, in r²SCAN+rVV10, PBEsol and the LDA: 6 values are off by a mean 32%, 49% and 31%, or with signs −27%, −49% and −2.7% (mark 20%). That misses.", "1/ε between undoped oxides or their axes, in r²SCAN+rVV10, PBEsol and the LDA: 20 changes are off by 23%, 24% and 26% of their mean size (mark 50%); the sign is right in 20, 20 and 20 of 20 (mark 80%). That passes. Scored again afterwards, with each polar cell's own permittivity: 20 changes are off by 24%, 26% and 26% of their mean size; the sign is right in 20, 19 and 20 of 20.", "1/ε with doping or alloying, in rutile, perovskites and MgO, where Al in rutile has only a sign, in r²SCAN+rVV10, PBEsol and the LDA: 7 changes are off by 132%, 122% and 136% of their mean size (mark 50%); the sign is right in 8, 5 and 7 of 10 (mark 80%). That misses. Scored again afterwards, with each polar cell's own permittivity: 7 changes are off by 62%, 72% and 63% of their mean size; the sign is right in 8, 6 and 7 of 10.", "Whether a crystal, alloy or strained film is ferroelectric when cold, in r²SCAN+rVV10, PBEsol and the LDA: it's right in 17, 15 and 17 of 19 (mark 80%). That passes.", "SrTiO₃'s permittivity between ±1 MV/cm at room temperature, from a fit that is probably extrapolated, and which of two directions in rutile a field lowers more, in r²SCAN+rVV10, PBEsol and the LDA: 1 value is off by 39%, 54% and 17%, or with signs 39%, 54% and 17% (mark 30%); the sign is right in 1, 1 and 1 of 1 (mark 100%). That misses.", "Undoped oxides' soft modes at room temperature, in r²SCAN+rVV10, PBEsol and the LDA: 11 values are off by a mean 17%, 27% and 15%, or with signs −14%, −27% and −9% (mark 15%). That misses.", "Undoped oxides' lattice constants at room temperature, in r²SCAN+rVV10, PBEsol and the LDA: 12 values are off by a mean 0.2%, 0.3% and 1.2%, or with signs −0.2%, −0.3% and −1.2% (mark 0.5%). That passes.", "Undoped oxides' optical permittivity, which for the first method is PBEsol's on its structure, in r²SCAN+rVV10, PBEsol and the LDA: 7 values are off by a mean 15%, 16% and 15%, or with signs 15%, 16% and 15% (mark 10%). That misses.", "Undoped oxides' gaps, mostly optical ones, in HSE06, the dielectric-dependent hybrid, r²SCAN+rVV10, PBEsol and the LDA: 18 values are off by a mean 8%, 6%, 29%, 42% and 40%, or with signs −2.6%, 3.0%, −29%, −42% and −40% (mark 10%); 11 changes are off by 38%, 20%, 38%, 48% and 43% of their mean size (mark 50%); the sign is right in 10, 11, 10, 9 and 10 of 11 (mark 80%). That passes.", "A ferroelectric cell's permittivity is that of one frozen domain. So a dopant or strain that makes it more polar can lower it here, and yet raise it at room temperature, by bringing the Curie point nearer. No such permittivity has a check against measurements.", "A finer k-mesh moved a soft mode's force constant by up to 0.1 eV/Å² in rutile, anatase and SrTiO₃, which is about 3% of a permittivity of 100, and 30% of one of 1,000. Equivalent axes can differ by as much. Four cases were repeated whole on finer meshes, which moved their gaps by under 1%.", "In the first 63 repeats in Quantum ESPRESSO, with other potentials, PBEsol's 1/ε differed by a median 3%. Soft crystals differed more: KTaO₃'s permittivity was about 330 here and 2,500 there, and BaO's 109 and 75.", "A doped cell is one arrangement, and not an average over them. So the arrangement, and the cell's shape, can decide the sign of a change, and of a trend with the share.", "The learned potential slightly favours polar forms. Of the first 135 cells that were searched again from another seed, two ended lower, by 1 and 4 meV per formula unit. "], "doubts": ["Some of these results are doubtful; see the notes after them."], "static_permittivity_along_a_b_c": {"r²SCAN+rVV10": [211, 211, 81.4], "PBEsol": [159, 159, 138], "LDA": [96.8, 96.8, 147]}, "mean_static_permittivity": {"r²SCAN+rVV10": 168, "PBEsol": 152, "LDA": 114}, "principal_static_permittivities": {"r²SCAN+rVV10": [81.4, 184, 238], "PBEsol": [138, 156, 161], "LDA": [90.8, 102, 148]}, "optical_permittivity_along_a_b_c": {"PBEsol on the r²SCAN+rVV10 structure": [5.75, 5.75, 5.8], "PBEsol": [5.76, 5.76, 5.9], "LDA": [5.92, 5.92, 6.06]}, "along b (the most polarisable axis in PBEsol)": {"static_permittivity's_numerical_range": {"r²SCAN+rVV10": [188, 242], "PBEsol": [145, 175], "LDA": [92.9, 101]}, "permittivity_between_fields_of_±1_MV_per_cm": {"r²SCAN+rVV10": 110, "PBEsol": 111, "LDA": 129}, "polarisation_gained_in_each_field_uC_per_cm2": {"r²SCAN+rVV10": [9.09, 10.16], "PBEsol": [12.13, 7.35], "LDA": [16.02, 6.59]}, "energy_stored_in_each_field_J_per_cm3": {"r²SCAN+rVV10": [3.8, 3.63], "PBEsol": [5.14, 3.02], "LDA": [7.93, 2.99]}}, "soft_mode_along_a_b_c_per_cm": {"r²SCAN+rVV10": [58, 58, 97], "PBEsol": [63, 63, 63], "LDA": [112, 112, 101]}, "its_share_of_the_ions'_permittivity": {"r²SCAN+rVV10": [0.45, 0.45, 0.19], "PBEsol": [0.22, 0.22, 0.12], "LDA": [0.13, 0.13, 0.36]}, "the_cell's_lowest_and_highest_optical_vibration_per_cm": {"PBEsol": [63, 846]}, "gap_eV": {"r²SCAN+rVV10": 2.07, "PBEsol": 1.66, "LDA": 1.55, "HSE06": 3.06, "dielectric-dependent hybrid": 3.16}, "dielectric-dependent_hybrid's_share_of_exact_exchange": 0.173, "space_group": {"r²SCAN+rVV10": "Cc, whose arrangement is itself polar", "PBEsol": "Cc, whose arrangement is itself polar", "LDA": "Cc, whose arrangement is itself polar"}, "a_b_c_A": {"r²SCAN+rVV10": [4.012, 4.012, 4.004], "PBEsol": [4.007, 4.007, 3.99], "LDA": [3.968, 3.968, 3.951]}, "angles_deg": {"r²SCAN+rVV10": [89.9, 89.9, 89.9], "PBEsol": [89.9, 89.9, 89.9], "LDA": [89.9, 89.9, 89.9]}, "volume_per_formula_unit_A3": {"r²SCAN+rVV10": 64.44, "PBEsol": 64.05, "LDA": 62.2}, "mean_polar_shift_of_Ti_along_a_b_c_A": {"r²SCAN+rVV10": [-0.086, -0.086, 0.015], "PBEsol": [-0.098, -0.098, 0.02], "LDA": [-0.079, -0.079, 0.03]}, "polarisation_of_the_ions'_shifts_by_formal_charges_uC_per_cm2": {"r²SCAN+rVV10": 10.5, "PBEsol": 13.3, "LDA": 11.2}, "mean_angle_at_the_anions_that_join_octahedra_deg": {"r²SCAN+rVV10": 175.6, "PBEsol": 174.8, "LDA": 175.3}, "what_explains_them_in_r²SCAN+rVV10": {"by_element": {"Ba": {"mean_bond_A": 2.821, "shortest_bond_A": 2.74, "coordination": 11.9, "largest_shift_A": 0.09, "mean_PBEsol_born_charge_along_a_b_c_e": [2.72, 2.72, 2.76]}, "K": {"mean_bond_A": 2.842, "shortest_bond_A": 2.744, "coordination": 11.9, "largest_shift_A": 0.11, "mean_PBEsol_born_charge_along_a_b_c_e": [1.2, 1.2, 1.17]}, "Ti": {"mean_bond_A": 1.938, "shortest_bond_A": 1.789, "coordination": 4.8, "largest_shift_A": 0.22, "mean_PBEsol_born_charge_along_a_b_c_e": [6.25, 6.25, 6.37]}, "Nb": {"mean_bond_A": 1.987, "shortest_bond_A": 1.876, "coordination": 5.8, "largest_shift_A": 0.13, "mean_PBEsol_born_charge_along_a_b_c_e": [8.17, 8.17, 8.17]}, "O": {"largest_shift_A": 0.08, "mean_PBEsol_born_charge_along_a_b_c_e": [-3.05, -3.05, -3.08]}}, "framework's_bonds": {"ideal": 48, "lost": 0, "new": 0}, "valence_edge": {"over_the_mean_potential_at_the_oxygen_cores_eV": 122.32, "elements'_shares": {"O": 0.99}}, "conduction_edge": {"over_the_mean_potential_at_the_oxygen_cores_eV": 124.39, "elements'_shares": {"Nb": 0.67, "Ti": 0.25, "O": 0.07}}}, "changes": {"from": "perovskite BaTiO₃, stress-free", "1000 over the mean static permittivity": {"r²SCAN+rVV10": -14.5, "PBEsol": -11.3, "LDA": -2.4, "methods_agree_on_the_sign": "yes"}, "the permittivity between fields of ±1 MV/cm along the most polarisable axis": {"r²SCAN+rVV10": 56.6, "PBEsol": 44.6, "LDA": -130.0, "methods_agree_on_the_sign": "no"}, "the gap, in eV": {"r²SCAN+rVV10": -0.68, "PBEsol": -0.66, "LDA": -0.58, "HSE06": -0.81, "dielectric-dependent hybrid": -0.72, "methods_agree_on_the_sign": "yes"}}, "r²SCAN+rVV10_structure": {"cell_A": [[8.023, 0.004, 0.006], [0.004, 8.023, 0.006], [0.006, 0.006, 8.008]], "fractional_positions": {"Ba": "0.0057 0.0045 0.0007; 0.0045 0.0057 0.5007; 0.0051 0.4920 0.0000; 0.4920 0.0051 0.5000", "K": "0.0039 0.4930 0.5001; 0.4930 0.0039 0.0001; 0.4934 0.4917 0.9998; 0.4917 0.4934 0.4998", "Ti": "0.2401 0.2553 0.2642; 0.2553 0.2401 0.7642; 0.2403 0.7304 0.7390; 0.7304 0.2403 0.2390", "Nb": "0.2562 0.7466 0.2425; 0.7466 0.2562 0.7425; 0.7499 0.7375 0.2569; 0.7375 0.7499 0.7569", "O": "0.2490 0.2528 0.9918; 0.0116 0.2494 0.2468; 0.2509 0.9973 0.2513; 0.2528 0.2490 0.4918; 0.9973 0.2509 0.7513; 0.2494 0.0116 0.7468; 0.2479 0.7511 0.0031; 0.9993 0.7522 0.2494; 0.2512 0.5033 0.2477; 0.2512 0.7546 0.5019; 0.0033 0.7536 0.7525; 0.2481 0.5079 0.7497; 0.7546 0.2512 0.0019; 0.5079 0.2481 0.2497; 0.7536 0.0033 0.2525; 0.7511 0.2479 0.5031; 0.5033 0.2512 0.7477; 0.7522 0.9993 0.7494; 0.7548 0.7517 0.0005; 0.5034 0.7526 0.2529; 0.7533 0.5038 0.2492; 0.7517 0.7548 0.5005; 0.5038 0.7533 0.7492; 0.7526 0.5034 0.7529"}}, "notes_on_the_results": {"doubts": ["In the LDA a field of 1 MV/cm polarises it over 50% more than its static permittivity would, so it's probably driven into or near another form, and may not come back.", "In r²SCAN+rVV10, PBEsol and the LDA the cell is polar, so its permittivity may be a frozen ferroelectric's, and far from that at room temperature."]}, "run_times": ["a search with the learned potential PET-MAD, 3 runs (20 to 40 atoms): 81 to 271 s each on 16 vCPUs (AMD EPYC, Intel Xeon).", "PBEsol relaxation in VASP, 7 runs (40 atoms): 206 to 1,245 s each on 32 vCPUs (AMD EPYC, Intel Xeon).", "PBEsol forces on displaced atoms in VASP, 7 runs (40 atoms): 1,431 to 3,586 s each on 32 vCPUs (AMD EPYC, Intel Xeon).", "r²SCAN+rVV10 relaxation in VASP, 2 runs (40 atoms): 1,133 to 2,008 s each on 32 vCPUs (AMD EPYC).", "PBEsol permittivity and Born charges by perturbation theory in VASP, 2 runs (40 atoms): 3,749 to 5,013 s each on 32 vCPUs (AMD EPYC, Intel Xeon).", "r²SCAN+rVV10 forces on displaced atoms in VASP, 5 runs (40 atoms): 1,101 to 1,763 s each on 32 vCPUs (AMD EPYC).", "r²SCAN+rVV10 relaxation under constant forces in VASP, 5 runs (40 atoms): 1,121 to 2,038 s each on 32 vCPUs (AMD EPYC, Intel Xeon).", "PBEsol relaxation under constant forces in VASP, 2 runs (40 atoms): 1,025 to 1,074 s each on 32 vCPUs (AMD EPYC).", "LDA relaxation in VASP (40 atoms): 1,111 s on 32 vCPUs (AMD EPYC).", "LDA forces on displaced atoms in VASP, 4 runs (40 atoms): 670 to 1,826 s each on 32 vCPUs (AMD EPYC, Intel Xeon).", "LDA permittivity and Born charges by perturbation theory in VASP (40 atoms): 1,642 s on 32 vCPUs (AMD EPYC).", "LDA relaxation under constant forces in VASP, 2 runs (40 atoms): 475 to 956 s each on 32 vCPUs (AMD EPYC).", "r²SCAN+rVV10 levels on a fine mesh in VASP (40 atoms): 1,353 s on 32 vCPUs (Intel Xeon).", "PBEsol levels on a fine mesh in VASP, 2 runs (40 atoms): 614 to 1,831 s each on 32 vCPUs (AMD EPYC, Intel Xeon).", "LDA levels on a fine mesh in VASP (40 atoms): 934 s on 32 vCPUs (AMD EPYC).", "HSE06 single point in VASP, 3 runs (20 to 40 atoms): 338 to 1,091 s each on 32 vCPUs (AMD EPYC).", "dielectric-dependent hybrid single point in VASP (40 atoms): 1,097 s on 32 vCPUs (Intel Xeon).", "PBEsol relaxation in VASP, 10 runs (20 atoms): 113 to 534 s each on 16 vCPUs (AMD EPYC, Intel Xeon).", "PBEsol forces on displaced atoms in VASP, 4 runs (20 atoms): 677 to 854 s each on 16 vCPUs (AMD EPYC).", "r²SCAN+rVV10 relaxation in VASP, 3 runs (20 atoms): 628 to 1,376 s each on 16 vCPUs (AMD EPYC, Intel Xeon).", "PBEsol permittivity and Born charges by perturbation theory in VASP, 3 runs (20 atoms): 588 to 1,120 s each on 16 vCPUs (AMD EPYC, Intel Xeon).", "r²SCAN+rVV10 forces on displaced atoms in VASP, 4 runs (20 atoms): 716 to 906 s each on 16 vCPUs (AMD EPYC).", "LDA relaxation in VASP, 4 runs (20 atoms): 174 to 500 s each on 16 vCPUs (AMD EPYC, Intel Xeon).", "LDA forces on displaced atoms in VASP, 2 runs (20 atoms): 547 to 559 s each on 16 vCPUs (AMD EPYC).", "PBEsol levels on a fine mesh in VASP, 2 runs (20 atoms): 246 to 291 s each on 16 vCPUs (AMD EPYC).", "r²SCAN+rVV10 relaxation under constant forces in VASP, 2 runs (20 atoms): 735 to 1,046 s each on 16 vCPUs (AMD EPYC).", "PBEsol relaxation under constant forces in VASP, 2 runs (20 atoms): 197 to 232 s each on 16 vCPUs (AMD EPYC).", "LDA permittivity and Born charges by perturbation theory in VASP (20 atoms): 540 s on 16 vCPUs (AMD EPYC).", "LDA relaxation under constant forces in VASP, 2 runs (20 atoms): 206 to 483 s each on 16 vCPUs (AMD EPYC)."]}